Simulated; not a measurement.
{"formula": "Ti3NiAl2N", "space_group": "Fd-3m", "property": "vacancy", "of": {"defect": "N vacancy", "charge": 0}, "method": {"name": "r²SCAN supercell, relaxed in a fixed cell", "program": "dft", "known_error": "In 25 pure metals the vacancy's energy was 0.3 eV from the measured one on average and up to 1.1 eV off; no alloy or metallic compound was checked, and of magnetic compounds only two oxides, whose O vacancies were 0.3 and 0.9 eV too high."}, "notes": ["It is in a supercell of 56 atoms that repeats every 8.0 Å.", "In the compound the chemical potential of N is at most its element's, and wherever it is lower, the vacancy costs less by as much."], "values": {"formation_energy_with_its_atom_put_in_its_element_eV": 4.75, "the_same_with_no_atom_moved_eV": 4.97, "element_as": "N₂ molecules", "change_of_net_moment_muB": 0.0}, "structure": {"origin_choice": 2, "cell": {"a": 11.318}, "sites": [["Ti", "48f", 0.4397, 0.125, 0.125], ["Ni", "16c", 0, 0, 0], ["Al", "32e", 0.2074, 0.2074, 0.2074], ["N", "16d", 0.5, 0.5, 0.5]], "relaxed_in": "r²SCAN", "starting_structure": "a measured one from the Crystallography Open Database"}, "ground_state": {"method": "r²SCAN", "program": "dft", "energy_above_hull_meV_per_atom": 0, "magnetic_order": "none"}, "notes_on_the_results": {"notes": ["Relaxing moves the nearest atoms: 6 Ti by 0.07 Å outwards.", "A learned potential (PET-OMat) gave DFT its first guess, and found no other low minimum by pushing the atoms around this vacancy."]}, "run_times": {"this_property": ["The learned potential PET-OMat, relaxations of a supercell with a vacancy (55 atoms, 1 defect position): 50 s on 16 vCPUs (AMD EPYC).", "r²SCAN relaxation in a fixed cell, 2 runs (25 k-points): 29 s (55 atoms, 5 steps) and 30 s (56 atoms, 4 steps) on 16 vCPUs (AMD EPYC).", "r²SCAN single point, 5 runs: from 17 s (55 atoms, 25 k-points) to 1.9 min (28 atoms, 392 k-points) on 16 vCPUs (AMD EPYC), summing to 5.2 min.", "r²SCAN single point (28 atoms, 50 k-points): 13 s on 4 vCPUs (AMD EPYC).", "Together these used 1.9 vCPU-hours.", "Its runs, timed or not, include those on the perfect crystal, but not any shared ones behind its element's energy."]}}